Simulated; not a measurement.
{"formula": "V3Se2S2", "space_group": "C2/m", "property": "magnetic ground state among collinear orders", "method": {"name": "r²SCAN", "program": "dft", "known_error": "On metals of V to Ni other than oxides and halides in our tests, it told rightly whether a magnet has a net moment or is an antiferromagnet in 82 of 96, made strong magnets' net moments 14% too large on average, and gave moments to 13 of 22 that have no magnetic order. Its competing phases and elements may have used one too. Put on one zero, their energies agreed within 0.13 meV per atom in nine of ten, but about one magnetic run in fifty ended in another state."}, "notes": ["The moments are spins alone, and a site's is that within a sphere whose radius is about 0.4 of its atom's shortest bond.", "A label such as V1 counts that element's sites, in the structure's order.", "r²SCAN can give a metal moments that are too large, or that the real one lacks, and can choose the wrong order.", "r²SCAN's large moments on V made several metals' volumes over 5% too large in our tests."], "caution": "Some of these results are doubtful; see the notes after them.", "structure": {"cell": {"a": 13.225, "b": 3.537, "c": 6.189, "beta": 118.33}, "sites": [["V", "2a", 0, 0, 0], ["V", "4i", 0.26, 0, 0.3044], ["Se", "4i", 0.3663, 0, 0.0339], ["S", "4i", 0.1204, 0, 0.4414]], "relaxed_in": "r²SCAN", "starting_structure": "a calculated one from the Alexandria database"}, "values": {"magnetic_order": "antiferromagnetic", "kind_of_order_is_decided_in_this_method": true, "net_moment_μB_per_formula_unit": 0.0, "site_moments_μB": {"V1": [1.85, -1.85], "V2": [1.78, -1.78], "S": [0.04, -0.04]}, "list_of_orders": [{"order": "the ground state's order (spins opposed in none of the V1–V2 pairs at 3.04 Å, half of the V2–V2 pairs at 3.10 Å and all at 5.62 Å)", "energy_meV_per_magnetic_atom": -96}, {"order": "spins opposed in none of the V1–V2 pairs at 3.04 Å, half of the V2–V2 pairs at 3.10 Å and none at 5.62 Å", "energy_meV_per_magnetic_atom": -94}, {"order": "spins opposed in all of the V1–V2 pairs at 3.04 Å, half of the V2–V2 pairs at 3.10 Å and none at 5.62 Å", "energy_meV_per_magnetic_atom": -54}, {"order": "parallel spins", "energy_meV_per_magnetic_atom": 0}]}, "ground_state": {"method": "r²SCAN", "program": "dft", "energy_above_hull_meV_per_atom": 0}, "notes_on_the_results": {"notes": ["By their coarse meshes of k-points, the list's energies can be several meV off.", "Spins are parallel out to 3.04 Å, and opposed in half of the V2–V2 pairs at 3.11 Å and in all of the V1–V1 pairs at 3.54 Å.", "This is the lowest state found from 22 collinear starts. The list's distances and energies, per V, are from rougher runs with fewer k-points, on one structure close to the final one. With the two compared states relaxed and with the full k-points, this state lies 82 meV per V below parallel spins. The list leaves out further states, from −18.7 up.", "In its magnetic order, a distortion strains the crystal by up to 0.9% and shifts atoms by up to 0.03 Å, which is averaged out in the structure that is given. Before that averaging, V2 has 3 S (2 at 2.37 and 1 at 2.42 Å).", "The ground state's bands, in r²SCAN, touch or overlap only slightly, and that functional can close a real gap."]}}